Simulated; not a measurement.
{"formula": "K6EuI8", "space_group": "Fm-3m", "property": "refractive index and optical absorption", "method": {"name": "r²SCAN+rVV10 by independent particles, moved to HSE06's gap, without excitons, local fields, phonons or spin–orbit coupling", "program": "dft", "known_error": "We have no test on magnets, and in our tests on 54 other crystals with direct gaps over 1.2 eV, it missed the refractive index measured below the gap by 3% on average."}, "notes": ["Spin–orbit coupling, which is left out, narrows the band gap by an estimated 0.33 eV, and may move the onsets by as much.", "The onsets share the error of HSE06's gap. In our tests on three rock-salt chalcogenides of divalent europium, HSE06's gap was 1 to 1.5 eV narrower than the measured one, and we have no test on its other compounds.", "The remaining notes are on the crystal's structure and ground state.", "r²SCAN can make the volume of a compound of divalent Eu 5% too small.", "r²SCAN puts europium's filled 4f states too high, so the real gap may be much wider than r²SCAN's.", "With spin–orbit coupling a gap in r²SCAN+rVV10 is usually too narrow, so it needn't be nearer the real one than the gap without.", "r²SCAN+rVV10 can choose the wrong magnetic order, or give one to a crystal that really has none."], "caution": "Some of these results are doubtful; see the notes after them.", "values": {"refractive_index_at_long_wavelengths": 1.66, "electronic_permittivity": 2.76, "refractive_index_at_589_nm": 1.69, "abbe_number": 34, "onset_of_direct_absorption_at_1_per_μm_eV": 3.82, "onset_above_band_gap_eV": 0.21, "onset_of_direct_absorption_at_10_per_μm_eV": 6.99, "direct_absorption_at_589_nm_per_μm": 0, "efficiency_of_an_ideal_solar_cell_0.5_μm_thick_by_direct_absorption_percent": 0.2}, "structure": {"cell": {"a": 13.953}, "sites": [["K", "24d", 0, 0.25, 0.25], ["Eu", "4a", 0, 0, 0], ["I", "8c", 0.25, 0.25, 0.25], ["I", "24e", 0.2338, 0, 0]], "relaxed_in": "r²SCAN+rVV10", "starting_structure": "a guess, made by putting other elements into another crystal's structure, and relaxing or resizing it with learned potentials"}, "ground_state": {"method": "r²SCAN+rVV10", "program": "dft", "energy_above_hull_meV_per_atom": 8, "magnetic_order": "ferromagnetic", "kind_of_order_is_decided_in_this_method": false}, "notes_on_the_results": {"notes": ["Every transition is moved up by 1.93 eV, which makes the least direct gap 3.62 eV, as in HSE06. That is also its band gap.", "The transition across r²SCAN+rVV10's least direct gap, at Γ, is weak: its Kane energy 2|p|²/m is 0.05 eV, as a mean over polarisations. That is summed over the 7 transitions within about 0.03 eV of the lowest. The first transition at that point whose mean Kane energy is 1 eV or more lies 3.01 eV higher.", "Up to 11 eV, the mean ε₂, smoothed by 0.1 eV, has peaks of 0.45 at 4.1 eV, 0.16 at 6.0 eV, 5.4 at 8.8 eV and 5.3 at 10.4 eV.", "The shift exceeds the gap that it corrects, so the strength of the absorption near the edge is uncertain. Where that absorption is strong, the index is uncertain too, even at long wavelengths. In a magnet one shift for all transitions is crude, and those within an ion's own shell, which colour many such crystals, are missing. If p, d or f levels of I form a band edge, spin–orbit coupling mixes them, which can brighten a weak or forbidden transition, though not one that parity forbids. r²SCAN+rVV10 misplaces the f levels of Eu, so the transitions from or to them are unreliable.", "The remaining notes are on the crystal's structure and ground state.", "The magnetic order is undecided, since the lowest states are too close to rank with confidence. The spins lie 9.9 Å or more apart and hardly couple, so they would be paramagnetic at all but the lowest temperatures."]}, "run_times": {"this_property": ["HSE06 single point with band energies (15 atoms, 16 k-points, bands at 2 k-points, spin-polarised): 76 s on 16 vCPUs (Intel Xeon).", "r²SCAN+rVV10 single point with independent-particle optics (15 atoms, 4×4×4 k-mesh, 230 bands, k·p interpolation between the k-points, spin-polarised): 57 s on 16 vCPUs (Intel Xeon).", "r²SCAN+rVV10 single point with independent-particle optics (15 atoms, 4×4×4 k-mesh, 1 k-point for the optics, 47 empty bands, spin-polarised): 63 s on 16 vCPUs (Intel Xeon).", "Together these used 52 vCPU-minutes."]}}